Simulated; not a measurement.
{"series": "A molecule breaks one of a surface atom's bonds (the etchant: H₂O; the surface: Ge(110), with one H on each top Ge atom; the site: 1; the bond: to H; the atom's end groups: H; the atom's bonds to the solid: 3)", "what_changes": "the proton's relay", "about": "These values are gathered from the members' own records, and the series may have further members that aren't given here. A pair of members is compared in the methods that have both. The methods disagree on it if two put it in opposite orders, each by more than any stated margin, and it's otherwise too close to tell if one is within that margin. Signs are counted likewise. A percentage is null where the mean size is within the margin. Agreement between methods doesn't show that they're right.", "quantities": [{"quantity": "the barrier from the lowest earlier minimum on the surface to the saddle, in eV", "methods_and_checks": ["Plane-wave PAW DFT on slabs in VASP 6.6.1, with no zero-point terms. A learned potential proposed the structures, r²SCAN+rVV10 converged them, and any other method is a single point on those. Where 17 saddles from the same search were set against experiments, mostly for small molecules on silicon and metals, r²SCAN+rVV10's energy from the gas was off by 0.38 eV on average (70% of their mean size), and too low in 16. Against seven measured activation energies of eliminations from silanes, halodisilanes and germanes in the gas, r²SCAN+rVV10 with zero-point terms was off by 0.18 eV on average (8%), and missed our mark on the changes between like reactions (0.28 eV off, or about 100% of their mean size). On those molecules ωB97M-V (7%) and CCSD(T) (5%) met our marks. The highest step of one atom's removal didn't predict the measured activation energies of eight whole etches of Si and SiO₂, and missed our mark. Three of those, all by halogens or their atoms, had a stage for which no path to a stable product was found, and the other five were off by 0.8 eV on average (about 80%). These checks, and any counts of repeated searches, are from calculations in our DFT code, another code. The quickest 26 of 28 steps that were searched afresh in both codes had the same sort of outcome, though in one a search found only a part of the path. Their r²SCAN+rVV10 barriers and other energies differed by a mean 0.018 eV (under 2%), and by at most 0.05 eV but for two reaction energies (0.13 and 0.28 eV), whose searches probably found different products. The other 2 weren't compared. RPBE has no dispersion term, so can put a state that dispersion binds, as it does a large adsorbed molecule, far too high. The methods' agreement is therefore also counted without it. A value “on a cluster” is a hybrid's on the slab, corrected to the named method on a cluster that is cut from it, and so isn't independent of that hybrid's."], "members": [{"member": "H₂O", "r²SCAN+rVV10": 1.61, "CCSD(T) on a cluster": 2.18, "HSE06-D3(BJ)": 1.8, "rev-vdW-DF2": 1.52, "RPBE": 1.87, "ωB97M-V on a cluster": 2.03}, {"member": "NH₃", "r²SCAN+rVV10": 1.46, "CCSD(T) on a cluster": 1.9, "HSE06-D3(BJ)": 1.6, "rev-vdW-DF2": 1.4, "RPBE": 1.82, "ωB97M-V on a cluster": 1.83}, {"member": "none", "r²SCAN+rVV10": 1.75, "CCSD(T) on a cluster": 2.13, "HSE06-D3(BJ)": 1.87, "rev-vdW-DF2": 1.64, "RPBE": 1.89, "ωB97M-V on a cluster": 1.99}], "agreement": {"margin": 0.03, "all methods but CCSD(T) on a cluster and RPBE and ωB97M-V on a cluster": {"on_each_member's_sign": {"agree": 3, "disagree": 0}, "on_each_pair's_order": {"agree": 3, "disagree": 0}}, "all methods": {"on_each_member's_sign": {"agree": 3, "disagree": 0}, "on_each_pair's_order": {"agree": 2, "disagree": 1}}, "HSE06-D3(BJ) against r²SCAN+rVV10": {"on_each_member's_sign": {"agree": 3, "disagree": 0}, "on_each_pair's_order": {"agree": 3, "disagree": 0}, "mean_difference": 0.15, "mean_absolute_difference_as_percent_of_the_mean_size": 9.3, "mean_absolute_difference_in_changes_between_members_as_percent_of_their_mean_size": 24.1}, "rev-vdW-DF2 against r²SCAN+rVV10": {"on_each_member's_sign": {"agree": 3, "disagree": 0}, "on_each_pair's_order": {"agree": 3, "disagree": 0}, "mean_difference": -0.0867, "mean_absolute_difference_as_percent_of_the_mean_size": 5.4, "mean_absolute_difference_in_changes_between_members_as_percent_of_their_mean_size": 17.2}, "CCSD(T) on a cluster against r²SCAN+rVV10": {"on_each_member's_sign": {"agree": 3, "disagree": 0}, "on_each_pair's_order": {"agree": 2, "disagree": 1}, "mean_difference": 0.463, "mean_absolute_difference_as_percent_of_the_mean_size": 28.8, "mean_absolute_difference_in_changes_between_members_as_percent_of_their_mean_size": 65.5}, "RPBE against r²SCAN+rVV10": {"on_each_member's_sign": {"agree": 3, "disagree": 0}, "on_each_pair's_order": {"agree": 2, "disagree": 0, "too_close_to_tell": 1}, "mean_difference": 0.253, "mean_absolute_difference_as_percent_of_the_mean_size": 15.8, "mean_absolute_difference_in_changes_between_members_as_percent_of_their_mean_size": 75.9}, "ωB97M-V on a cluster against r²SCAN+rVV10": {"on_each_member's_sign": {"agree": 3, "disagree": 0}, "on_each_pair's_order": {"agree": 2, "disagree": 1}, "mean_difference": 0.343, "mean_absolute_difference_as_percent_of_the_mean_size": 21.4, "mean_absolute_difference_in_changes_between_members_as_percent_of_their_mean_size": 62.1}}}, {"quantity": "the largest rise on the whole way from the reactants to the products, any desorption included, in eV", "methods_and_checks": ["Plane-wave PAW DFT on slabs in VASP 6.6.1, with no zero-point terms. A learned potential proposed the structures, r²SCAN+rVV10 converged them, and any other method is a single point on those. Where 17 saddles from the same search were set against experiments, mostly for small molecules on silicon and metals, r²SCAN+rVV10's energy from the gas was off by 0.38 eV on average (70% of their mean size), and too low in 16. Against seven measured activation energies of eliminations from silanes, halodisilanes and germanes in the gas, r²SCAN+rVV10 with zero-point terms was off by 0.18 eV on average (8%), and missed our mark on the changes between like reactions (0.28 eV off, or about 100% of their mean size). On those molecules ωB97M-V (7%) and CCSD(T) (5%) met our marks. The highest step of one atom's removal didn't predict the measured activation energies of eight whole etches of Si and SiO₂, and missed our mark. Three of those, all by halogens or their atoms, had a stage for which no path to a stable product was found, and the other five were off by 0.8 eV on average (about 80%). These checks, and any counts of repeated searches, are from calculations in our DFT code, another code. The quickest 26 of 28 steps that were searched afresh in both codes had the same sort of outcome, though in one a search found only a part of the path. Their r²SCAN+rVV10 barriers and other energies differed by a mean 0.018 eV (under 2%), and by at most 0.05 eV but for two reaction energies (0.13 and 0.28 eV), whose searches probably found different products. The other 2 weren't compared. RPBE has no dispersion term, so can put a state that dispersion binds, as it does a large adsorbed molecule, far too high. The methods' agreement is therefore also counted without it. A value “on a cluster” is a hybrid's on the slab, corrected to the named method on a cluster that is cut from it, and so isn't independent of that hybrid's."], "members": [{"member": "H₂O", "r²SCAN+rVV10": 1.61, "CCSD(T) on a cluster": 2.18, "HSE06-D3(BJ)": 1.8, "rev-vdW-DF2": 1.52, "RPBE": 1.87, "ωB97M-V on a cluster": 2.03}, {"member": "NH₃", "r²SCAN+rVV10": 1.46, "CCSD(T) on a cluster": 1.9, "HSE06-D3(BJ)": 1.6, "rev-vdW-DF2": 1.4, "RPBE": 1.82, "ωB97M-V on a cluster": 1.83}, {"member": "none", "r²SCAN+rVV10": 1.75, "CCSD(T) on a cluster": 2.13, "HSE06-D3(BJ)": 1.87, "rev-vdW-DF2": 1.64, "RPBE": 1.95, "ωB97M-V on a cluster": 1.99}], "agreement": {"margin": 0.03, "all methods but CCSD(T) on a cluster and RPBE and ωB97M-V on a cluster": {"on_each_member's_sign": {"agree": 3, "disagree": 0}, "on_each_pair's_order": {"agree": 3, "disagree": 0}}, "all methods": {"on_each_member's_sign": {"agree": 3, "disagree": 0}, "on_each_pair's_order": {"agree": 2, "disagree": 1}}, "HSE06-D3(BJ) against r²SCAN+rVV10": {"on_each_member's_sign": {"agree": 3, "disagree": 0}, "on_each_pair's_order": {"agree": 3, "disagree": 0}, "mean_difference": 0.15, "mean_absolute_difference_as_percent_of_the_mean_size": 9.3, "mean_absolute_difference_in_changes_between_members_as_percent_of_their_mean_size": 24.1}, "rev-vdW-DF2 against r²SCAN+rVV10": {"on_each_member's_sign": {"agree": 3, "disagree": 0}, "on_each_pair's_order": {"agree": 3, "disagree": 0}, "mean_difference": -0.0867, "mean_absolute_difference_as_percent_of_the_mean_size": 5.4, "mean_absolute_difference_in_changes_between_members_as_percent_of_their_mean_size": 17.2}, "CCSD(T) on a cluster against r²SCAN+rVV10": {"on_each_member's_sign": {"agree": 3, "disagree": 0}, "on_each_pair's_order": {"agree": 2, "disagree": 1}, "mean_difference": 0.463, "mean_absolute_difference_as_percent_of_the_mean_size": 28.8, "mean_absolute_difference_in_changes_between_members_as_percent_of_their_mean_size": 65.5}, "RPBE against r²SCAN+rVV10": {"on_each_member's_sign": {"agree": 3, "disagree": 0}, "on_each_pair's_order": {"agree": 3, "disagree": 0}, "mean_difference": 0.273, "mean_absolute_difference_as_percent_of_the_mean_size": 17.0, "mean_absolute_difference_in_changes_between_members_as_percent_of_their_mean_size": 55.2}, "ωB97M-V on a cluster against r²SCAN+rVV10": {"on_each_member's_sign": {"agree": 3, "disagree": 0}, "on_each_pair's_order": {"agree": 2, "disagree": 1}, "mean_difference": 0.343, "mean_absolute_difference_as_percent_of_the_mean_size": 21.4, "mean_absolute_difference_in_changes_between_members_as_percent_of_their_mean_size": 62.1}}}, {"quantity": "the saddle's energy from the gas, in eV", "methods_and_checks": ["Plane-wave PAW DFT on slabs in VASP 6.6.1, with no zero-point terms. A learned potential proposed the structures, r²SCAN+rVV10 converged them, and any other method is a single point on those. Where 17 saddles from the same search were set against experiments, mostly for small molecules on silicon and metals, r²SCAN+rVV10's energy from the gas was off by 0.38 eV on average (70% of their mean size), and too low in 16. Against seven measured activation energies of eliminations from silanes, halodisilanes and germanes in the gas, r²SCAN+rVV10 with zero-point terms was off by 0.18 eV on average (8%), and missed our mark on the changes between like reactions (0.28 eV off, or about 100% of their mean size). On those molecules ωB97M-V (7%) and CCSD(T) (5%) met our marks. The highest step of one atom's removal didn't predict the measured activation energies of eight whole etches of Si and SiO₂, and missed our mark. Three of those, all by halogens or their atoms, had a stage for which no path to a stable product was found, and the other five were off by 0.8 eV on average (about 80%). These checks, and any counts of repeated searches, are from calculations in our DFT code, another code. The quickest 26 of 28 steps that were searched afresh in both codes had the same sort of outcome, though in one a search found only a part of the path. Their r²SCAN+rVV10 barriers and other energies differed by a mean 0.018 eV (under 2%), and by at most 0.05 eV but for two reaction energies (0.13 and 0.28 eV), whose searches probably found different products. The other 2 weren't compared. RPBE has no dispersion term, so can put a state that dispersion binds, as it does a large adsorbed molecule, far too high. The methods' agreement is therefore also counted without it. A value “on a cluster” is a hybrid's on the slab, corrected to the named method on a cluster that is cut from it, and so isn't independent of that hybrid's."], "members": [{"member": "H₂O", "r²SCAN+rVV10": 1.08, "CCSD(T) on a cluster": 1.74, "HSE06-D3(BJ)": 1.31, "rev-vdW-DF2": 1.01, "RPBE": 1.74, "ωB97M-V on a cluster": 1.57}, {"member": "NH₃", "r²SCAN+rVV10": 0.86, "CCSD(T) on a cluster": 1.38, "HSE06-D3(BJ)": 1.03, "rev-vdW-DF2": 0.83, "RPBE": 1.66, "ωB97M-V on a cluster": 1.27}, {"member": "none", "r²SCAN+rVV10": 1.61, "CCSD(T) on a cluster": 2.01, "HSE06-D3(BJ)": 1.74, "rev-vdW-DF2": 1.51, "RPBE": 1.95, "ωB97M-V on a cluster": 1.87}], "agreement": {"margin": 0.03, "all methods but CCSD(T) on a cluster and RPBE and ωB97M-V on a cluster": {"on_each_member's_sign": {"agree": 3, "disagree": 0}, "on_each_pair's_order": {"agree": 3, "disagree": 0}}, "all methods": {"on_each_member's_sign": {"agree": 3, "disagree": 0}, "on_each_pair's_order": {"agree": 3, "disagree": 0}}, "HSE06-D3(BJ) against r²SCAN+rVV10": {"on_each_member's_sign": {"agree": 3, "disagree": 0}, "on_each_pair's_order": {"agree": 3, "disagree": 0}, "mean_difference": 0.177, "mean_absolute_difference_as_percent_of_the_mean_size": 14.9, "mean_absolute_difference_in_changes_between_members_as_percent_of_their_mean_size": 13.3}, "rev-vdW-DF2 against r²SCAN+rVV10": {"on_each_member's_sign": {"agree": 3, "disagree": 0}, "on_each_pair's_order": {"agree": 3, "disagree": 0}, "mean_difference": -0.0667, "mean_absolute_difference_as_percent_of_the_mean_size": 5.6, "mean_absolute_difference_in_changes_between_members_as_percent_of_their_mean_size": 9.3}, "CCSD(T) on a cluster against r²SCAN+rVV10": {"on_each_member's_sign": {"agree": 3, "disagree": 0}, "on_each_pair's_order": {"agree": 3, "disagree": 0}, "mean_difference": 0.527, "mean_absolute_difference_as_percent_of_the_mean_size": 44.5, "mean_absolute_difference_in_changes_between_members_as_percent_of_their_mean_size": 34.7}, "RPBE against r²SCAN+rVV10": {"on_each_member's_sign": {"agree": 3, "disagree": 0}, "on_each_pair's_order": {"agree": 3, "disagree": 0}, "mean_difference": 0.6, "mean_absolute_difference_as_percent_of_the_mean_size": 50.7, "mean_absolute_difference_in_changes_between_members_as_percent_of_their_mean_size": 61.3}, "ωB97M-V on a cluster against r²SCAN+rVV10": {"on_each_member's_sign": {"agree": 3, "disagree": 0}, "on_each_pair's_order": {"agree": 3, "disagree": 0}, "mean_difference": 0.387, "mean_absolute_difference_as_percent_of_the_mean_size": 32.7, "mean_absolute_difference_in_changes_between_members_as_percent_of_their_mean_size": 30.7}}}, {"quantity": "the adsorption energy, in eV", "methods_and_checks": ["Plane-wave PAW DFT on slabs in VASP 6.6.1, with no zero-point terms. A learned potential proposed the structures, r²SCAN+rVV10 converged them, and any other method is a single point on those. Where 17 saddles from the same search were set against experiments, mostly for small molecules on silicon and metals, r²SCAN+rVV10's energy from the gas was off by 0.38 eV on average (70% of their mean size), and too low in 16. Against seven measured activation energies of eliminations from silanes, halodisilanes and germanes in the gas, r²SCAN+rVV10 with zero-point terms was off by 0.18 eV on average (8%), and missed our mark on the changes between like reactions (0.28 eV off, or about 100% of their mean size). On those molecules ωB97M-V (7%) and CCSD(T) (5%) met our marks. The highest step of one atom's removal didn't predict the measured activation energies of eight whole etches of Si and SiO₂, and missed our mark. Three of those, all by halogens or their atoms, had a stage for which no path to a stable product was found, and the other five were off by 0.8 eV on average (about 80%). These checks, and any counts of repeated searches, are from calculations in our DFT code, another code. The quickest 26 of 28 steps that were searched afresh in both codes had the same sort of outcome, though in one a search found only a part of the path. Their r²SCAN+rVV10 barriers and other energies differed by a mean 0.018 eV (under 2%), and by at most 0.05 eV but for two reaction energies (0.13 and 0.28 eV), whose searches probably found different products. The other 2 weren't compared. RPBE has no dispersion term, so can put a state that dispersion binds, as it does a large adsorbed molecule, far too high. The methods' agreement is therefore also counted without it. A value “on a cluster” is a hybrid's on the slab, corrected to the named method on a cluster that is cut from it, and so isn't independent of that hybrid's."], "members": [{"member": "H₂O", "r²SCAN+rVV10": -0.53, "CCSD(T) on a cluster": -0.44, "HSE06-D3(BJ)": -0.5, "rev-vdW-DF2": -0.51, "RPBE": -0.13, "ωB97M-V on a cluster": -0.45}, {"member": "NH₃", "r²SCAN+rVV10": -0.6, "CCSD(T) on a cluster": -0.52, "HSE06-D3(BJ)": -0.57, "rev-vdW-DF2": -0.58, "RPBE": -0.16, "ωB97M-V on a cluster": -0.56}, {"member": "none", "r²SCAN+rVV10": -0.15, "CCSD(T) on a cluster": -0.12, "HSE06-D3(BJ)": -0.13, "rev-vdW-DF2": -0.13, "RPBE": 0.05, "ωB97M-V on a cluster": -0.12}], "agreement": {"margin": 0.03, "all methods but CCSD(T) on a cluster and RPBE and ωB97M-V on a cluster": {"on_each_member's_sign": {"agree": 3, "disagree": 0}, "on_each_pair's_order": {"agree": 3, "disagree": 0}}, "all methods": {"on_each_member's_sign": {"agree": 2, "disagree": 1}, "on_each_pair's_order": {"agree": 2, "disagree": 0, "too_close_to_tell": 1}}, "HSE06-D3(BJ) against r²SCAN+rVV10": {"on_each_member's_sign": {"agree": 3, "disagree": 0}, "on_each_pair's_order": {"agree": 3, "disagree": 0}, "mean_difference": 0.0267, "mean_absolute_difference_as_percent_of_the_mean_size": 6.3, "mean_absolute_difference_in_changes_between_members_as_percent_of_their_mean_size": 2.2}, "rev-vdW-DF2 against r²SCAN+rVV10": {"on_each_member's_sign": {"agree": 3, "disagree": 0}, "on_each_pair's_order": {"agree": 3, "disagree": 0}, "mean_difference": 0.02, "mean_absolute_difference_as_percent_of_the_mean_size": 4.7, "mean_absolute_difference_in_changes_between_members_as_percent_of_their_mean_size": 0.0}, "CCSD(T) on a cluster against r²SCAN+rVV10": {"on_each_member's_sign": {"agree": 3, "disagree": 0}, "on_each_pair's_order": {"agree": 3, "disagree": 0}, "mean_difference": 0.0667, "mean_absolute_difference_as_percent_of_the_mean_size": 15.6, "mean_absolute_difference_in_changes_between_members_as_percent_of_their_mean_size": 13.3}, "RPBE against r²SCAN+rVV10": {"on_each_member's_sign": {"agree": 2, "disagree": 1}, "on_each_pair's_order": {"agree": 2, "disagree": 0, "too_close_to_tell": 1}, "mean_difference": 0.347, "mean_absolute_difference_as_percent_of_the_mean_size": 81.2, "mean_absolute_difference_in_changes_between_members_as_percent_of_their_mean_size": 53.3}, "ωB97M-V on a cluster against r²SCAN+rVV10": {"on_each_member's_sign": {"agree": 3, "disagree": 0}, "on_each_pair's_order": {"agree": 3, "disagree": 0}, "mean_difference": 0.05, "mean_absolute_difference_as_percent_of_the_mean_size": 11.7, "mean_absolute_difference_in_changes_between_members_as_percent_of_their_mean_size": 11.1}}}, {"quantity": "the reaction energy, in eV", "methods_and_checks": ["Plane-wave PAW DFT on slabs in VASP 6.6.1, with no zero-point terms. A learned potential proposed the structures, r²SCAN+rVV10 converged them, and any other method is a single point on those. Where 17 saddles from the same search were set against experiments, mostly for small molecules on silicon and metals, r²SCAN+rVV10's energy from the gas was off by 0.38 eV on average (70% of their mean size), and too low in 16. Against seven measured activation energies of eliminations from silanes, halodisilanes and germanes in the gas, r²SCAN+rVV10 with zero-point terms was off by 0.18 eV on average (8%), and missed our mark on the changes between like reactions (0.28 eV off, or about 100% of their mean size). On those molecules ωB97M-V (7%) and CCSD(T) (5%) met our marks. The highest step of one atom's removal didn't predict the measured activation energies of eight whole etches of Si and SiO₂, and missed our mark. Three of those, all by halogens or their atoms, had a stage for which no path to a stable product was found, and the other five were off by 0.8 eV on average (about 80%). These checks, and any counts of repeated searches, are from calculations in our DFT code, another code. The quickest 26 of 28 steps that were searched afresh in both codes had the same sort of outcome, though in one a search found only a part of the path. Their r²SCAN+rVV10 barriers and other energies differed by a mean 0.018 eV (under 2%), and by at most 0.05 eV but for two reaction energies (0.13 and 0.28 eV), whose searches probably found different products. The other 2 weren't compared. RPBE has no dispersion term, so can put a state that dispersion binds, as it does a large adsorbed molecule, far too high. The methods' agreement is therefore also counted without it. A value “on a cluster” is a hybrid's on the slab, corrected to the named method on a cluster that is cut from it, and so isn't independent of that hybrid's. A relay comes back unchanged, so it can't change this energy. Any differences here only show which forms of the surface and the product each case's search found."], "members": [{"member": "H₂O", "r²SCAN+rVV10": -0.05, "CCSD(T) on a cluster": 0.05, "HSE06-D3(BJ)": 0.09, "rev-vdW-DF2": -0.1, "RPBE": 0.1, "ωB97M-V on a cluster": 0.04}, {"member": "NH₃", "r²SCAN+rVV10": -0.05, "CCSD(T) on a cluster": 0.05, "HSE06-D3(BJ)": 0.09, "rev-vdW-DF2": -0.1, "RPBE": 0.1, "ωB97M-V on a cluster": 0.04}, {"member": "none", "r²SCAN+rVV10": -0.05, "CCSD(T) on a cluster": 0.04, "HSE06-D3(BJ)": 0.08, "rev-vdW-DF2": -0.09, "RPBE": 0.11, "ωB97M-V on a cluster": 0.03}], "agreement": {"margin": 0.03, "all methods but CCSD(T) on a cluster and RPBE and ωB97M-V on a cluster": {"on_each_member's_sign": {"agree": 0, "disagree": 3}, "on_each_pair's_order": {"agree": 0, "disagree": 0, "too_close_to_tell": 3}}, "all methods": {"on_each_member's_sign": {"agree": 0, "disagree": 3}, "on_each_pair's_order": {"agree": 0, "disagree": 0, "too_close_to_tell": 3}}, "HSE06-D3(BJ) against r²SCAN+rVV10": {"on_each_member's_sign": {"agree": 0, "disagree": 3}, "on_each_pair's_order": {"agree": 0, "disagree": 0, "too_close_to_tell": 3}, "mean_difference": 0.137, "mean_absolute_difference_as_percent_of_the_mean_size": 273.3, "mean_absolute_difference_in_changes_between_members_as_percent_of_their_mean_size": null}, "rev-vdW-DF2 against r²SCAN+rVV10": {"on_each_member's_sign": {"agree": 3, "disagree": 0}, "on_each_pair's_order": {"agree": 0, "disagree": 0, "too_close_to_tell": 3}, "mean_difference": -0.0467, "mean_absolute_difference_as_percent_of_the_mean_size": 93.3, "mean_absolute_difference_in_changes_between_members_as_percent_of_their_mean_size": null}, "CCSD(T) on a cluster against r²SCAN+rVV10": {"on_each_member's_sign": {"agree": 0, "disagree": 3}, "on_each_pair's_order": {"agree": 0, "disagree": 0, "too_close_to_tell": 3}, "mean_difference": 0.0967, "mean_absolute_difference_as_percent_of_the_mean_size": 193.3, "mean_absolute_difference_in_changes_between_members_as_percent_of_their_mean_size": null}, "RPBE against r²SCAN+rVV10": {"on_each_member's_sign": {"agree": 0, "disagree": 3}, "on_each_pair's_order": {"agree": 0, "disagree": 0, "too_close_to_tell": 3}, "mean_difference": 0.153, "mean_absolute_difference_as_percent_of_the_mean_size": 306.7, "mean_absolute_difference_in_changes_between_members_as_percent_of_their_mean_size": null}, "ωB97M-V on a cluster against r²SCAN+rVV10": {"on_each_member's_sign": {"agree": 0, "disagree": 2, "too_close_to_tell": 1}, "on_each_pair's_order": {"agree": 0, "disagree": 0, "too_close_to_tell": 3}, "mean_difference": 0.0867, "mean_absolute_difference_as_percent_of_the_mean_size": 173.3, "mean_absolute_difference_in_changes_between_members_as_percent_of_their_mean_size": null}}}]}